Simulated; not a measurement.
{"formula": "C20H44Li2N4", "space_group": "P-1", "property": "point defect", "of": {"defect": "Li vacancy"}, "method": {"name": "r²SCAN+rVV10 supercell at one k-point, searched from several starting structures in PBEsol, corrected for its size, and set against HSE06's band edges", "program": "VASP 6.6.1, with our DFT code for the band edges and the permittivity, and pydefect 0.10.1 for the correction"}, "notes": ["Charges from +3 to −1 were calculated, in a supercell of 140 atoms whose images lie 9.5 Å apart. There, at one mean-value k-point, away from Γ, VASP relaxed 13 defect structures with PBEsol, and then, with r²SCAN+rVV10, the best at each charge that the defect held. A relaxation stops, often at its first step in the second functional, once it is predicted to gain under 4 meV more in the first or 8 meV in the second, and that gain is counted. One that runs out of steps may have up to 50 meV left. The size correction (after Kumagai and Oba) uses a static permittivity of 2.8 to 3.0 by axis.", "The remaining notes are on the crystal's structure and ground state.", "The gap in r²SCAN+rVV10 is typically 20 to 30% too narrow, by our tests."], "caution": "Some of these results are doubtful; see the notes after them.", "structure": {"cell": {"a": 7.674, "b": 8.805, "c": 9.04, "alpha": 108.26, "beta": 111.68, "gamma": 91.66}, "sites": [["Li", "2i", 0.0519, 0.3752, 0.0087], ["C", "2i", 0.0004, 0.4388, 0.6948], ["C", "2i", 0.043, 0.2803, 0.5921], ["C", "2i", 0.0923, 0.0109, 0.9886], ["C", "2i", 0.1399, 0.8369, 0.5296], ["C", "2i", 0.1853, 0.5558, 0.8068], ["C", "2i", 0.2572, 0.2382, 0.2498], ["C", "2i", 0.2627, 0.8544, 0.4348], ["C", "2i", 0.2862, 0.6871, 0.3296], ["C", "2i", 0.3513, 0.191, 0.0186], ["C", "2i", 0.4223, 0.709, 0.2486], ["N", "2i", 0.1058, 0.5856, 0.2078], ["N", "2i", 0.1878, 0.1803, 0.0639], ["H", "2i", 0.0647, 0.9706, 0.8536], ["H", "2i", 0.0854, 0.5089, 0.4011], ["H", "2i", 0.1257, 0.3059, 0.5241], ["H", "2i", 0.1324, 0.2267, 0.6822], ["H", "2i", 0.1105, 0.9549, 0.5938], ["H", "2i", 0.1389, 0.2401, 0.2889], ["H", "2i", 0.1625, 0.6755, 0.8745], ["H", "2i", 0.1884, 0.9346, 0.0448], ["H", "2i", 0.1958, 0.9189, 0.3473], ["H", "2i", 0.2186, 0.7887, 0.6291], ["H", "2i", 0.2614, 0.5736, 0.7309], ["H", "2i", 0.2784, 0.5091, 0.9014], ["H", "2i", 0.3062, 0.1407, 0.8811], ["H", "2i", 0.3332, 0.362, 0.3018], ["H", "2i", 0.3532, 0.1608, 0.3032], ["H", "2i", 0.359, 0.6293, 0.425], ["H", "2i", 0.3651, 0.7728, 0.1592], ["H", "2i", 0.4018, 0.9268, 0.5244], ["H", "2i", 0.4165, 0.3176, 0.0637], ["H", "2i", 0.4494, 0.5925, 0.1792], ["H", "2i", 0.4605, 0.1249, 0.077], ["H", "2i", 0.4412, 0.2201, 0.6548]], "relaxed_in": "r²SCAN+rVV10", "starting_structure": "a measured one from the Crystallography Open Database"}, "values": {"host_band_gap_eV": 4.34, "stable_charges": [0, -1], "transition_levels": [{"charges": "0/-1", "above_valence_band_eV": 1.63, "below_conduction_band_eV": 2.7}], "formation_energy_with_fermi_level_at_valence_band_top_eV": {"0": 1.11, "-1": 2.74}, "formation_energy_with_fermi_level_in_mid_gap_eV": 0.57, "growth_for_these_energies": {"chemical_potentials_from_elements_at_0_K_eV": {"Li": -1.45}, "in_equilibrium_with": ["the phases into which the crystal would decompose, in its place", "elemental C", "solid CH₄ from the Materials Project", "solid NH₃ from the Materials Project", "solid Li₂CN₂ from the Materials Project"]}, "unpaired_electrons": {"0": 1, "-1": 0}, "capture_of_a_carrier": {"charge_before": 0, "captures": "electron", "zero_phonon_line_eV": 2.7, "relaxation_energy_eV": 0.25, "mean_phonon_energy_meV": 118, "huang_rhys_factor": null, "classical_barrier_to_nonradiative_capture_eV": 5.98, "emission_peak_if_radiative_eV": 2.45, "emission_width_at_300_K_eV": 0.41}}, "ground_state": {"method": "r²SCAN+rVV10", "program": "our DFT code", "energy_above_hull_meV_per_atom": 102, "magnetic_order": "none"}, "notes_on_the_results": {"notes": ["Aligned by the mean electrostatic potential, HSE06's valence-band top lies 0.54 eV below r²SCAN+rVV10's, and its conduction-band bottom 0.40 eV above r²SCAN+rVV10's, whose gap is 3.40 eV with the supercell's settings. Unless it is said below, a deep level stays put while those edges move, so its depth changes by that edge's shift.", "At a charge of 0, with one unpaired electron and 71% of the atoms' spin on two N, its 3 nearest N (at first 2.03 to 2.13 Å away) move by 0.1 to 0.3 Å outwards, its nearest H (at first 2.36 Å away) moves about 0.25 Å inwards, and its nearest Li (at first 2.39 Å away) moves about 0.25 Å inwards. At a charge of −1, one Li atom nearby moves 1.1 Å, to lie between two empty sites, and then has 2 N at 1.90 Å.", "By these energies the crystal can't form from H₂ and N₂ at 1000 K and 1 bar (−0.71 eV for H and −1.03 eV for N), so, of the growths that its competing phases allow, the one that needs the least of those gases is taken, whether or not it is the best. These energies put the crystal 102 meV per atom above its competing phases of other formulas, so it is taken as level with them, which narrows the chemical potentials' range or fixes them.", "At a charge of 0 the defect can capture an electron from the conduction-band bottom, which frees 2.70 eV. The atoms then move, by 4.3 amu^½ Å in mass-weighted distance, and give 0.25 eV to phonons, so the emission peaks at 2.45 eV. Of that relaxation, 0.09 eV is the correction for the cell's size, mostly for the ions' polarisation beyond it. The motion and its forces are only those within the cell. By the forces that set off that motion, the phonons' mean energy is 118 meV, and so the Huang–Rhys factor is 2.1. That makes the band 0.41 eV wide at half its height in the cold, and 0.41 eV at 300 K. The two states' parabolas cross 6.0 eV up, which is the classical barrier to capture without light. Any error in HSE06's gap passes into these energies. Stiff modes rule the phonons' mean energy, and far softer ones the atoms' motion, so that Huang–Rhys factor can't be trusted. In our tests in GaN, this method's emission peaks were 0.15 to 0.9 eV too low.", "With the Fermi level at the valence-band top, the formation energy is 2.67 eV at a charge of +1. By these runs that charge is never stable, and in a larger cell the defect may not keep it.", "With the Fermi level less than 1.59 eV below the conduction-band bottom its energy is below zero, so it would form until it had pushed the Fermi level back. No growth is in equilibrium with so unstable a crystal. Its own atoms' chemical potentials are on average 0.10 eV higher than those that are used, and one element's may be many times that, which would shift the formation energies, but not the levels.", "Only the nearest neighbours are listed, so longer bonds may be left out. HSE06 often makes so wide a gap too narrow, by a few tenths of an eV or, in the widest, by over 2 eV, so levels may lie further from one edge or both than is given, and one just inside the true gap may be missed. The edges' error also passes into the formation energies of charged states, and of those with a shallow or localised carrier.", "The remaining notes are on the crystal's structure and ground state.", "Its volume ends 6% smaller than in the measured structure from which it began. The calculation leaves out thermal and zero-point expansion."], "on_the_method": {"known_error": "This sort of defect wasn't checked systematically, but donors' levels deeper than 0.1 eV were 0.4 eV from measured ones on average, and anion vacancies' 0.6 eV; formation energies were 0.5 eV off for Schottky and Frenkel pairs, nearly all in halides, and a like calculation of neutral oxygen vacancies was 0.8 eV off."}}, "run_times": {"this_property": ["Our DFT code, r²SCAN single point, 2 runs (70 atoms): 7 s (3×3×3 k-mesh) and 21 s (80 k-points) on 16 vCPUs (AMD EPYC).", "Our DFT code, r²SCAN single point with band energies, 3 runs (70 atoms, 3×3×3 k-mesh): from 16 s (bands at 59 k-points) to 35 s (bands at 107 k-points) on 16 vCPUs (AMD EPYC), summing to 73 s.", "Our DFT code, HSE06 single point with band energies (70 atoms, 12 k-points, bands at 3 k-points): 2.4 min on 16 vCPUs (AMD EPYC).", "Our DFT code, r²SCAN single point with band energies (70 atoms, 36 k-points, bands at 4 k-points): 6 s on 16 vCPUs (AMD EPYC).", "Our DFT code, r²SCAN DFPT Γ-point phonons, permittivity and Born charges with their ground state (70 atoms, 3×3×3 k-mesh, further k-points of its own for the field's response): 1.7 min on 16 vCPUs (AMD EPYC).", "pydefect, finite-size charge corrections, 14 runs: 2 to 3 s each on 4 vCPUs (AMD EPYC), summing to 29 s.", "Its runs, timed or not, include those on the perfect crystal, and any on an element, but not those behind its hull of competing phases."]}}